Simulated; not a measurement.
{"formula": "Zr2Bi", "space_group": "C2/m", "property": "electric field gradients and quadrupole couplings", "method": {"name": "r²SCAN", "program": "dft", "known_error": "In our tests on 74 crystals, 83 quadrupole couplings of various elements lay typically 10% from the measured ones, and within 25% four times in five, though small ones can be far off."}, "notes": ["The gradients are for atoms at rest. Vzz is the tensor's principal value of largest size. A coupling is the size of eQVzz/h, for the isotope's tabulated quadrupole moment Q (Stone, IAEA, INDC(NDS)-0833, 2021, and for Bi arXiv:2503.19488). A site's number counts its element's sites in the structure's order. The gradients are calculated with harder PAW data than usual, which can change the gradients at elements other than Bi by about a tenth.", "Spin–orbit coupling is left out, which can move the gradients at and beside Bi. In our tests it moved some heavy elements' by next to nothing, and Bi's in Bi₂Se₃ by over half."], "caution": "Some of these results are doubtful; see the notes after them.", "values": {"sites": {"Zr1": {"Vzz_1e21_V_per_m2": 4.67, "asymmetry": 0.3, "isotope": "91Zr", "quadrupole_coupling_size_MHz": 19.9, "highest_NQR_line_MHz": 5.86}, "Zr2": {"Vzz_1e21_V_per_m2": -6.46, "asymmetry": 0.84, "isotope": "91Zr", "quadrupole_coupling_size_MHz": 27.5, "highest_NQR_line_MHz": 7.47}, "Bi": {"Vzz_1e21_V_per_m2": 8.58, "asymmetry": 0.2, "Vzz_axis": "at 80° to its shortest bond (to Zr)", "isotope": "209Bi", "quadrupole_coupling_size_MHz": 87.6, "highest_NQR_line_MHz": 14.5}}}, "structure": {"cell": {"a": 11.096, "b": 3.877, "c": 7.504, "beta": 114.86}, "sites": [["Zr", "4i", 0.0227, 0, 0.2858], ["Zr", "4i", 0.3486, 0, 0.9501], ["Bi", "4i", 0.3288, 0, 0.3592]], "relaxed_in": "r²SCAN", "starting_structure": "a calculated one from the Alexandria database"}, "ground_state": {"method": "r²SCAN", "program": "dft", "energy_above_hull_meV_per_atom": 49, "magnetic_order": "none"}, "notes_on_the_results": {"notes": ["By Löwdin's projections, Bi's p orbital along the axis of Vzz holds 1.21 electrons, and the two across it 1.23 each on average. These counts move charge from anions to cations, so they compare only between sites with like neighbours, and to about 0.03 electron. In our tests an imbalance of under 0.2 electron followed the gradient poorly.", "At Zr1 and Zr2, a coarser mesh of k-points may change the gradient by up to a quarter, or by 0.04 × 10²¹ V/m² where it is small.", "Where the asymmetry is near 1, Vzz's sign and axis say little.", "The remaining notes are on the crystal's structure and ground state.", "The crystal lies 49 meV per atom above another structure of this formula, one built by analogy with a form of Zr₂Sb, in space group I4/mmm."]}, "run_times": {"this_property": ["r²SCAN single point with electric field gradients, 2 runs (6 atoms, 800 eV cutoff): 31 s (1,323 k-points) and 2.2 min (2,916 k-points) on 16 vCPUs (Intel Xeon).", "r²SCAN single point (6 atoms, 735 k-points): 9 s on 16 vCPUs (AMD EPYC).", "Together these used 47 vCPU-minutes."]}}